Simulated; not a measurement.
{"formula": "NiCuAu", "space_group": "C2/m", "property": "orbital make-up of the electronic states", "method": {"name": "r²SCAN, with Löwdin's projections of the states", "program": "our DFT code", "known_error": "In our tests on 61 crystals, our DFT code and VASP agreed within 0.05 eV on a centre and 1 point on a share nine times in ten, but another choice of orbitals often changes a share by 10 to 60% of itself, and typically moves a centre by 0.1 eV, or by 0.3 for an early metal's d and 0.7 for a metal's p."}, "notes": ["Our DFT code projects the states on free atoms' orbitals, made orthogonal by Löwdin's method, and our own script averages over energy, so counts and shares are approximate.", "A shell's centre is the mean energy of the middle 80% of its filled states, over all its element's atoms, and its marks are the means around their 10% and 90% points. Its count includes its share of the bonds, so a formally empty shell has one too.", "Energies are from the Fermi level, and states are counted down to −12 eV. A shell may have gaps between its marks, so its centre is a mean and needn't be a level. Weight in a distant band can pull a mark far out, and the centre too.", "Densities of states are of both spins, and are converged to about 5%, except beside narrow peaks and in dips. Those at the Fermi level are averaged over about 0.1 eV, so beside a steep edge they take in its tail.", "The rest of the states lies in shells that aren't named, such as most elements' outer s, or in no orbital, as between the atoms. Most metals' empty p shells aren't projected on, so their neighbours' counts and shares take in part of that weight.", "These states are calculated without spin–orbit coupling, which would split Au 5d.", "The remaining notes are on the crystal's structure and ground state.", "r²SCAN can give a metal moments that are too large, or that the real one lacks, and can choose the wrong order."], "structure": {"cell": {"a": 8.67, "b": 3.482, "c": 5.513, "beta": 108.14}, "sites": [["Ni", "4i", 0.1771, 0, 0.081], ["Cu", "4i", 0.1778, 0, 0.5915], ["Au", "4i", 0.5006, 0, 0.2493]], "relaxed_in": "r²SCAN", "starting_structure": "a calculated one from the Alexandria database"}, "values": {"filled_shells": {"Ni 3d": {"electrons_per_atom": 8.9, "centre_eV": -1.43, "lower_mark_eV": -3.5, "upper_mark_eV": -0.4}, "Cu 3d": {"electrons_per_atom": 9.8, "centre_eV": -2.61, "lower_mark_eV": -4.3, "upper_mark_eV": -1.4}, "Au 5d": {"electrons_per_atom": 9.7, "centre_eV": -4.98, "lower_mark_eV": -6.5, "upper_mark_eV": -2.2}}, "states_at_the_fermi_level_per_eV_per_atom": 0.47, "mean_states_per_eV_per_atom_in_ranges_from_the_fermi_level": {"−1.5 to 0 eV": 1.65, "−0.3 to 0 eV": 0.69, "0 to 0.3 eV": 0.42, "0 to 1.5 eV": 0.37}, "shares_at_the_fermi_level_percent": {"Ni 3d": 58, "Cu 3d": 8, "Au 5d": 7, "the rest": 27}, "states_at_the_fermi_level_per_eV_per_atom_of_its_element": {"Ni 3d": 0.82, "Cu 3d": 0.11, "Au 5d": 0.1}}, "ground_state": {"method": "r²SCAN", "program": "our DFT code", "energy_above_hull_meV_per_atom": 89, "magnetic_order": "antiferromagnetic"}, "notes_on_the_results": {"notes": ["Within 1.5 eV of the Fermi level the density of states, per eV and atom and averaged over about 0.1 eV, is highest (2.61) at −0.90 eV. Within 1.5 eV of the Fermi level it is lowest (0.29) at +1.30 eV."]}, "run_times": {"this_property": ["Our DFT code, r²SCAN single point with density of states (12 atoms, 11×11×11 k-mesh, 20×20×20 k-mesh for the density of states, spin-polarised): 4.5 min on 16 vCPUs (AMD EPYC)."]}}